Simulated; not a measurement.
{"formula": "ScNiAs2", "space_group": "P4/nmm", "property": "Bader charges", "method": {"name": "r²SCAN, with Bader's analysis of the density", "program": "our DFT code", "known_error": "In our tests on over 100 crystals, our DFT code's and VASP's mean charges of an element differed by 0.01 e in the median, and by about 0.3 e at most, in perchlorates, where our DFT code's match a calculation with all the electrons."}, "notes": ["Sites are numbered by element in the order of the structure's list, and are given only where an element's atoms differ by 0.05 e or more.", "A Bader charge is not an oxidation state: in a salt it's usually smaller, and in an alloy it also counts how the atoms share the space.", "Our own script averages the atoms' charges, and gives any maximum of the density on a bond between two like atoms of a non-metal or metalloid to those atoms.", "Electrons between the atoms, as in an electride, count as an atom's unless the density has a maximum there."], "values": {"mean_charges_e": {"Sc": 1.61, "Ni": -0.08, "As": -0.77}, "charges_of_unlike_sites_e": {"As1": -0.66, "As2": -0.88}, "mean_basin_volumes_Å3": {"Sc": 11.0, "Ni": 12.1, "As": 21.2}}, "structure": {"origin_choice": 2, "cell": {"a": 3.823, "c": 8.975}, "sites": [["Sc", "2c", 0.25, 0.25, 0.2631], ["Ni", "2a", 0.75, 0.25, 0], ["As", "2b", 0.75, 0.25, 0.5], ["As", "2c", 0.25, 0.25, 0.8479]], "relaxed_in": "r²SCAN", "starting_structure": "a calculated one from the Alexandria database"}, "ground_state": {"method": "r²SCAN", "program": "our DFT code", "energy_above_hull_meV_per_atom": 110, "magnetic_order": "none"}, "run_times": {"this_property": ["Our DFT code, r²SCAN single point with Bader charges (8 atoms, 648 k-points): 24 s on 4 vCPUs (AMD EPYC)."]}}